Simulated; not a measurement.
{"material": "amorphous SiO₂/largely crystalline HfO₂ with an oxide layer of 50% Sn and 50% Ti, at 10.9×10¹⁴ cations/cm²", "family": "thinner and thicker dipole layers between amorphous silica and largely crystalline hafnia", "design": {"dopant": "Ti", "codopant": "Sn", "share": 50, "cations": 12}, "added_cations_1e14_per_cm2": {"Sn": 5.44, "Ti": 5.44}, "method": "Learned potentials made this structure. NEP89 quenched the two films, and PET-MAD relaxed them, and then, with every mass set to 25 u, melted the middle of the stack at 5000 K, held it at 3200 K for 4.5 ps, cooled it to 1400 K in 9 ps and then to 100 K, and relaxed it. r²SCAN at 500 eV (PAW, Γ point, dipole correction) then relaxed it for up to 12 steps, towards 0.12 eV/Å. Atoms tagged 0 stayed where the potentials put them, and those tagged 2 moved as one body. The undoped stacks' and crystalline oxides' values were calculated beforehand in the DFT code, with the same PAW files. A threshold shift is the vacuum step of a blank, which is the same stack with a layer of HfO₂, less this stack's. The blank's layer has as many cations as this one. What HSE06 adds to the blank is taken from a blank with eight. No cell was tested for whether bonds still join the silica to the hafnia.", "check_against_measurements": "At this dose the method failed its check. With La, Al and Y, mean shifts from the blank were 0.37 V off, where predicting no shift gives 0.29, though the three came out in the measured order. From the stack with no layer, which wasn't the check's zero, they were 0.20 V off. The measured values were interpolated or scaled from other doses, and the other elements and quantities are unchecked at this one. No measured shift was compared for Sn. Measured with Ti alone, in other stacks: about +0.25 V for 1 nm of its oxide (Maeng et al., Applied Physics Letters 96, 082905, 2010).", "limits": "There is no silicon channel, gate metal or fixed charge, and the layer was put at the interface by hand. The potentials have no explicit long-range electrostatics. PET-MAD's energies favour large dipoles more than r²SCAN's do, so it probably exaggerates differences between layers. The slab's free faces can set its gap. The melt's height is fixed by an assumed volume for each oxide, which the added thickness mostly repeats.", "note": "This is one small glass. Its step scatters from glass to glass by 0.6 to 1.2 V, depending on the layer, so only the mean of many is a prediction. A state's shares are as the DFT code divides it among the atoms, and another division would give other shares.", "zero_of_the_shifts": "The blank only adds HfO₂ to HfO₂, which should shift nothing, yet its vacuum step lies 0.41 ± 0.05 V from that of the stack with no layer, for an unknown cause. So the zero of these shifts is unsure by about that much, and those from the blank were mostly more negative than the measured ones. This layer's mean shift is negative from the blank and positive from the stack with no layer, so the calculation doesn't show which way it moves a threshold.", "threshold_shift_of_all_cells_V": {"mean": -0.137, "standard_error": 0.065, "cells": 120, "mean_from_the_stack_with_no_layer": 0.294}, "r2SCAN": {"vacuum_step_hafnia_less_silica_eV": -2.204, "slab_gap_eV": 3.059, "highest_filled_state_shares": {"Si": 0.0, "O": 0.95, "Hf": 0.04, "Ti": 0.01, "Sn": 0.0}, "lowest_empty_state_shares": {"Si": 0.01, "O": 0.38, "Hf": 0.04, "Ti": 0.4, "Sn": 0.17}, "threshold_shift_V": 0.855, "largest_force_left_eV_per_angstrom": 0.117, "dopants": {"Sn": {"effective_coordination_number": 5.33, "oxygen_bond_angstrom": 2.039, "share_of_its_oxygens_on_Si": 0.36, "share_of_its_oxygens_on_Hf": 0.56}, "Ti": {"effective_coordination_number": 4.7, "oxygen_bond_angstrom": 1.907, "share_of_its_oxygens_on_Si": 0.16, "share_of_its_oxygens_on_Hf": 0.72}}, "Si_O_Si_bridges": 42, "oxygens_on_one_Si": 12, "O_O_bonds": 0}, "structure_from_the_learned_potentials": {"cell_angstrom": [10.5, 10.5, 30.0], "elements": "Si O Si Si Si O O O O Si O O Si O O O O O Si O O Si O O Si Si O Si O Si O O O O Si O O Si O Si O O O Si Si O Si Si Si O Si O O O Si O O O O O O O O Si O O O O O Si O O O Hf Hf Hf Hf Hf Hf O Hf O Hf O O O O O Hf Hf O O O O Hf O O O Hf O O O O O Hf O O O O Hf Hf Hf Hf O O O O O O O O Hf O Hf O O O Hf O O O O Hf O O O O Hf O Hf O O Hf O Ti Ti O O Sn O Sn Sn O O O O O O Ti O O Ti O O O O O O O O Ti Sn Ti O O O Sn O Sn O", "tags": "111101100011101111100011001001100010010001111001001111000110010000110111121221211111212122211222211112121211212212112211112112211122112222221222111111111111111111111111111111111111", "positions_angstrom": [[10.487, 9.806, 14.0], [10.121, 0.861, 13.743], [9.006, 7.974, 11.903], [2.511, 7.662, 9.316], [8.864, 7.868, 6.219], [10.185, 2.778, 12.087], [1.763, 7.165, 10.647], [5.533, 2.681, 6.557], [7.373, 4.471, 5.917], [2.384, 2.802, 8.772], [4.035, 0.74, 15.477], [9.455, 4.1, 9.993], [5.893, 4.305, 11.295], [10.433, 10.126, 8.448], [5.173, 10.332, 10.528], [8.69, 1.383, 9.59], [8.514, 8.347, 10.375], [3.467, 1.824, 9.549], [7.626, 7.599, 9.217], [9.747, 3.645, 5.268], [7.304, 3.575, 8.361], [9.928, 2.061, 5.648], [6.159, 5.375, 12.531], [1.487, 9.295, 14.308], [4.35, 5.27, 8.677], [6.373, 3.944, 7.067], [3.413, 8.936, 9.697], [0.784, 9.171, 7.435], [3.167, 4.187, 8.557], [0.964, 6.226, 11.679], [1.194, 4.718, 11.164], [6.188, 0.344, 5.538], [8.029, 0.079, 7.383], [1.421, 7.861, 8.121], [0.214, 3.515, 10.765], [2.064, 2.247, 7.309], [4.922, 0.519, 7.891], [7.538, 1.971, 10.607], [10.311, 8.581, 6.298], [8.949, 4.845, 6.049], [3.718, 6.763, 8.756], [5.593, 10.009, 16.893], [9.937, 9.065, 12.661], [8.467, 4.636, 8.887], [4.846, 0.994, 9.45], [1.906, 10.106, 6.752], [2.13, 1.106, 6.176], [9.139, 1.951, 13.041], [5.07, 1.144, 6.39], [5.334, 5.141, 7.408], [4.932, 8.754, 10.329], [4.942, 7.943, 11.695], [6.127, 1.878, 9.836], [7.753, 5.985, 9.428], [7.746, 10.481, 5.778], [3.649, 1.097, 5.592], [9.071, 6.394, 5.544], [5.221, 4.995, 10.01], [7.305, 3.552, 11.066], [9.815, 1.931, 7.277], [0.899, 1.515, 5.177], [7.997, 4.266, 16.699], [9.45, 4.824, 7.606], [9.256, 0.728, 8.216], [8.181, 7.773, 7.704], [7.981, 8.925, 5.338], [2.917, 4.013, 14.779], [8.004, 1.309, 12.028], [8.751, 1.072, 5.06], [5.402, 10.359, 15.257], [6.101, 8.139, 9.336], [1.073, 2.671, 9.691], [5.209, 8.998, 21.114], [6.958, 9.133, 24.51], [5.136, 7.489, 19.603], [8.708, 6.549, 23.411], [5.205, 1.297, 23.409], [3.385, 4.794, 20.759], [5.206, 6.546, 23.413], [5.557, 2.416, 17.487], [6.914, 4.838, 20.862], [5.508, 3.464, 15.138], [4.405, 7.185, 15.969], [3.49, 8.68, 19.323], [1.705, 10.428, 24.88], [5.113, 3.693, 20.957], [10.461, 5.14, 22.932], [3.472, 6.172, 19.325], [10.457, 9.136, 24.511], [1.706, 6.547, 23.416], [10.453, 10.389, 22.927], [10.476, 5.018, 15.281], [1.718, 6.218, 21.272], [3.454, 10.384, 22.925], [10.457, 3.883, 24.513], [6.958, 2.41, 23.121], [1.704, 2.734, 24.937], [5.229, 6.23, 21.26], [8.626, 7.482, 19.437], [4.274, 6.384, 14.012], [8.603, 6.311, 21.253], [8.708, 7.984, 24.938], [7.008, 0.88, 19.35], [5.206, 10.426, 24.882], [6.959, 10.062, 20.921], [10.458, 7.666, 23.121], [1.334, 4.54, 17.501], [6.985, 6.107, 19.271], [8.704, 10.426, 24.886], [3.497, 10.209, 20.73], [8.708, 1.298, 23.411], [3.457, 9.133, 24.509], [0.0, 10.381, 20.829], [1.706, 7.987, 24.94], [9.146, 9.556, 18.222], [1.342, 8.988, 20.52], [6.958, 10.383, 22.925], [3.456, 7.659, 23.124], [5.185, 1.068, 21.185], [8.696, 1.057, 21.279], [2.609, 2.042, 17.175], [4.037, 3.448, 16.681], [10.456, 2.417, 23.118], [1.452, 2.948, 18.616], [10.392, 6.497, 19.466], [6.958, 7.66, 23.122], [8.704, 5.175, 24.883], [1.796, 7.405, 19.374], [10.41, 1.27, 19.164], [3.968, 0.74, 19.004], [5.207, 2.734, 24.935], [3.453, 5.132, 22.929], [10.377, 5.007, 20.814], [6.908, 3.343, 19.422], [6.954, 5.134, 22.927], [3.456, 2.41, 23.122], [5.204, 5.175, 24.885], [3.455, 3.882, 24.513], [8.708, 2.734, 24.939], [1.704, 1.299, 23.407], [6.855, 8.744, 19.269], [5.207, 7.985, 24.936], [6.957, 3.881, 24.511], [1.706, 5.176, 24.892], [10.024, 4.172, 16.823], [1.656, 5.431, 14.785], [6.46, 6.586, 15.325], [1.552, 3.784, 20.513], [8.632, 2.368, 19.67], [8.235, 1.28, 17.023], [5.95, 7.339, 13.276], [10.139, 0.456, 17.059], [3.617, 3.428, 19.004], [5.596, 7.331, 17.597], [1.558, 6.192, 13.177], [5.267, 8.88, 14.565], [2.296, 6.853, 15.695], [1.537, 10.346, 17.158], [7.044, 6.093, 16.992], [9.904, 6.627, 11.726], [1.778, 0.913, 21.264], [5.22, 2.348, 19.503], [7.772, 7.804, 12.893], [6.627, 0.789, 14.832], [8.468, 2.839, 14.209], [0.976, 7.871, 17.648], [4.727, 3.393, 12.031], [4.356, 5.338, 16.773], [8.452, 7.023, 17.389], [0.033, 2.445, 16.737], [3.391, 0.297, 17.187], [4.597, 4.435, 13.686], [1.578, 8.618, 16.108], [9.887, 3.836, 18.908], [9.936, 9.564, 15.57], [8.836, 9.04, 20.843], [7.2, 2.547, 15.724], [3.362, 8.906, 16.56], [7.288, 10.118, 17.787], [8.735, 3.778, 21.171]]}, "structure_after_r2SCAN": {"cell_angstrom": [10.5, 10.5, 30.0], "elements": "Si O Si Si Si O O O O Si O O Si O O O O O Si O O Si O O Si Si O Si O Si O O O O Si O O Si O Si O O O Si Si O Si Si Si O Si O O O Si O O O O O O O O Si O O O O O Si O O O Hf Hf Hf Hf Hf Hf O Hf O Hf O O O O O Hf Hf O O O O Hf O O O Hf O O O O O Hf O O O O Hf Hf Hf Hf O O O O O O O O Hf O Hf O O O Hf O O O O Hf O O O O Hf O Hf O O Hf O Ti Ti O O Sn O Sn Sn O O O O O O Ti O O Ti O O O O O O O O Ti Sn Ti O O O Sn O Sn O", "tags": "111101100011101111100011001001100010010001111001001111000110010000110111121221211111212122211222211112121211212212112211112112211122112222221222111111111111111111111111111111111111", "positions_angstrom": [[10.328, 9.759, 13.921], [10.094, 0.838, 13.698], [8.903, 7.941, 11.837], [2.497, 7.645, 9.313], [8.864, 7.868, 6.219], [10.12, 2.742, 12.052], [1.759, 7.109, 10.636], [5.533, 2.681, 6.557], [7.373, 4.471, 5.917], [2.384, 2.802, 8.772], [3.783, 0.641, 15.252], [9.437, 4.144, 10.007], [5.847, 4.237, 11.277], [10.433, 10.126, 8.448], [5.151, 10.314, 10.517], [8.689, 1.393, 9.584], [8.398, 8.36, 10.342], [3.446, 1.809, 9.553], [7.557, 7.589, 9.175], [9.747, 3.645, 5.268], [7.304, 3.575, 8.361], [9.928, 2.061, 5.648], [6.066, 5.285, 12.54], [1.295, 9.176, 14.266], [4.35, 5.27, 8.677], [6.373, 3.944, 7.067], [3.363, 8.938, 9.698], [0.784, 9.171, 7.435], [3.167, 4.187, 8.557], [0.897, 6.229, 11.665], [1.156, 4.692, 11.267], [6.188, 0.344, 5.538], [8.029, 0.079, 7.383], [1.421, 7.861, 8.121], [0.183, 3.516, 10.766], [2.064, 2.247, 7.309], [4.922, 0.519, 7.891], [7.515, 1.942, 10.59], [10.311, 8.581, 6.298], [8.949, 4.845, 6.049], [3.718, 6.763, 8.756], [5.334, 10.047, 16.748], [9.794, 9.075, 12.564], [8.456, 4.648, 8.878], [4.823, 0.982, 9.444], [1.906, 10.106, 6.752], [2.13, 1.106, 6.176], [9.087, 1.9, 12.991], [5.07, 1.144, 6.39], [5.334, 5.141, 7.408], [4.896, 8.744, 10.28], [4.916, 7.891, 11.622], [6.104, 1.869, 9.823], [7.708, 5.984, 9.409], [7.746, 10.481, 5.778], [3.649, 1.097, 5.592], [9.071, 6.394, 5.544], [5.218, 4.98, 10.006], [7.279, 3.509, 11.091], [9.815, 1.931, 7.277], [0.899, 1.515, 5.177], [7.753, 4.163, 16.554], [9.45, 4.824, 7.606], [9.256, 0.728, 8.216], [8.181, 7.773, 7.704], [7.981, 8.925, 5.338], [2.74, 4.015, 14.71], [7.956, 1.236, 11.998], [8.751, 1.072, 5.06], [5.182, 10.309, 15.093], [6.035, 8.134, 9.253], [1.062, 2.71, 9.684], [4.956, 8.934, 20.955], [6.688, 9.062, 24.35], [4.87, 7.441, 19.446], [8.438, 6.478, 23.251], [4.936, 1.226, 23.249], [3.125, 4.736, 20.585], [4.936, 6.475, 23.252], [5.276, 2.315, 17.362], [6.635, 4.765, 20.701], [5.286, 3.348, 15.013], [4.22, 7.174, 15.831], [3.211, 8.612, 19.215], [1.435, 10.357, 24.72], [4.839, 3.62, 20.801], [10.191, 5.069, 22.772], [3.209, 6.109, 19.142], [10.188, 9.064, 24.351], [1.436, 6.476, 23.256], [10.184, 10.318, 22.767], [10.232, 4.988, 15.15], [1.467, 6.146, 21.117], [3.185, 10.313, 22.765], [10.187, 3.812, 24.353], [6.688, 2.339, 22.961], [1.435, 2.662, 24.776], [4.949, 6.161, 21.1], [8.365, 7.392, 19.28], [4.116, 6.341, 13.893], [8.322, 6.237, 21.091], [8.438, 7.913, 24.778], [6.745, 0.804, 19.196], [4.936, 10.354, 24.722], [6.704, 9.991, 20.77], [10.188, 7.595, 22.961], [1.097, 4.463, 17.326], [6.687, 6.037, 19.118], [8.435, 10.355, 24.726], [3.23, 10.152, 20.578], [8.438, 1.227, 23.25], [3.187, 9.062, 24.349], [-0.263, 10.313, 20.676], [1.437, 7.916, 24.779], [8.873, 9.461, 18.048], [1.065, 8.911, 20.412], [6.689, 10.312, 22.765], [3.186, 7.588, 22.964], [4.923, 1.0, 21.038], [8.434, 1.0, 21.114], [2.392, 2.013, 16.977], [3.835, 3.456, 16.588], [10.186, 2.346, 22.958], [1.196, 2.865, 18.431], [10.134, 6.41, 19.332], [6.688, 7.589, 22.962], [8.434, 5.104, 24.722], [1.529, 7.34, 19.26], [10.154, 1.184, 18.991], [3.684, 0.692, 18.863], [4.937, 2.662, 24.775], [3.183, 5.061, 22.769], [10.117, 4.918, 20.657], [6.644, 3.268, 19.274], [6.684, 5.063, 22.767], [3.186, 2.339, 22.962], [4.935, 5.104, 24.725], [3.186, 3.811, 24.352], [8.438, 2.663, 24.778], [1.434, 1.228, 23.247], [6.614, 8.674, 19.138], [4.937, 7.914, 24.776], [6.687, 3.81, 24.35], [1.437, 5.105, 24.732], [9.755, 4.085, 16.651], [1.44, 5.392, 14.745], [6.312, 6.545, 15.19], [1.29, 3.722, 20.326], [8.366, 2.291, 19.493], [7.98, 1.203, 16.903], [5.868, 7.251, 13.207], [9.886, 0.371, 16.912], [3.362, 3.383, 18.833], [5.403, 7.402, 17.434], [1.396, 6.279, 13.199], [5.097, 8.799, 14.472], [2.143, 6.741, 15.73], [1.307, 10.312, 17.001], [6.762, 5.995, 16.865], [9.844, 6.634, 11.62], [1.511, 0.856, 21.105], [4.945, 2.269, 19.347], [7.705, 7.686, 12.849], [6.424, 0.717, 14.668], [8.38, 2.756, 14.168], [0.678, 7.87, 17.569], [4.64, 3.332, 11.96], [4.422, 5.299, 16.668], [8.22, 6.859, 17.276], [-0.21, 2.361, 16.584], [3.163, 0.297, 16.988], [4.411, 4.393, 13.587], [1.384, 8.538, 16.047], [9.633, 3.746, 18.728], [9.665, 9.513, 15.43], [8.586, 8.978, 20.683], [6.996, 2.458, 15.562], [3.152, 8.858, 16.472], [7.023, 10.037, 17.647], [8.473, 3.704, 20.994]]}, "run_times": ["melt and quench of 2 cells with the learned potential PET-MAD, 64 runs (180 atoms): 2,502 to 6,397 s each on 4 vCPUs (AMD EPYC, Intel Xeon).", "r²SCAN relaxation, 127 runs (180 atoms): 124 to 801 s each on 16 vCPUs (AMD EPYC, Intel Xeon).", "HSE06 single point, 4 runs (180 atoms): 538 to 1,555 s each on 16 vCPUs (AMD EPYC, Intel Xeon)."]}